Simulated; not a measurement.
{"formula": "Ga4Sb3As", "space_group": "P-43m", "property": "point defect", "of": {"defect": "O on Sb's site"}, "method": {"name": "r²SCAN+rVV10 supercell at one k-point, searched from several starting structures in PBEsol, corrected for its size, and set against HSE06's band edges", "program": "VASP 6.6.1, with our DFT code for the band edges and the permittivity, and pydefect 0.10.1 for the correction", "known_error": "Twenty donors' levels were 0.15 eV from measured ones on average, but the seven deeper than 0.1 eV were 0.4 off and the worst 1.4; formation energies were 0.5 eV off for Schottky and Frenkel pairs, nearly all in halides, and a like calculation of neutral oxygen vacancies was 0.8 eV off."}, "notes": ["Charges from +1 to −3 were calculated, in a supercell of 48 atoms whose images lie 10.4 Å apart. There, at one mean-value k-point, away from Γ, VASP relaxed 16 defect structures with PBEsol, and then, with r²SCAN+rVV10, the best at each charge that the defect held. A relaxation stops, often at its first step in the second functional, once it is predicted to gain under 4 meV more in the first or 8 meV in the second, and that gain is counted. One that runs out of steps may have up to 50 meV left. The size correction (after Kumagai and Oba) uses a static permittivity of 14.5, from our DFT code's perturbation theory with r²SCAN. That functional gives this crystal a direct gap of only 0.37 eV, so the permittivity is a rough one, from a coarse k-mesh that avoids the points of high symmetry.", "O₂ is taken as no richer than at 1000 K and 1 bar, and all else is at 0 K.", "The remaining notes are on the crystal's structure and ground state.", "With spin–orbit coupling a gap in r²SCAN+rVV10 is usually too narrow, so it needn't be nearer the real one than the gap without."], "caution": "Some of these results are doubtful; see the notes after them.", "values": {"host_band_gap_eV": 0.47, "stable_charges": [1, -1], "transition_levels": [{"charges": "+1/-1", "above_valence_band_eV": 0.29, "below_conduction_band_eV": 0.18}], "formation_energy_with_fermi_level_at_valence_band_top_eV": {"+1": 2.37, "0": 2.82, "-1": 2.95, "-2": 4.19}, "formation_energy_with_fermi_level_in_mid_gap_eV": 2.6, "growth_for_these_energies": {"favours_the_defect": "most", "chemical_potentials_from_elements_at_0_K_eV": {"O": -3.59, "Sb": -0.41}, "in_equilibrium_with": ["the phases into which the crystal would decompose, in its place", "solid GaAs from the Materials Project", "solid GaO from our own calculations"]}}, "structure": {"cell": {"a": 5.993}, "sites": [["Ga", "4e", 0.241, 0.241, 0.241], ["Sb", "3c", 0, 0.5, 0.5], ["As", "1a", 0, 0, 0]], "relaxed_in": "r²SCAN+rVV10", "starting_structure": "an ordered model of a disordered alloy, made by putting other elements into a structure from the Materials Project or the Crystallography Open Database and relaxing it with the learned potential PET-OMat"}, "ground_state": {"method": "r²SCAN+rVV10", "program": "our DFT code", "energy_above_hull_meV_per_atom": 24, "magnetic_order": "none"}, "notes_on_the_results": {"notes": ["Aligned by the mean electrostatic potential, HSE06's valence-band top lies 0.14 eV below r²SCAN+rVV10's, and its conduction-band bottom 0.23 eV above r²SCAN+rVV10's, whose gap is 0.10 eV with the supercell's settings. Spin–orbit coupling is left out, and may narrow that gap by up to a few tenths of an eV. Unless it is said below, a deep level stays put while those edges move, so its depth changes by that edge's shift.", "The level (+1/−1) takes more than one electron at once (negative U), and there the charge 0 lies 0.16 eV higher.", "At a charge of +1, it has 3 Ga at 2.02 Å, where Sb had 4 Ga at 2.63 Å, and lies 0.5 Å off the site. At a charge of −1, it has 3 Ga at 1.94 to 2.10 Å, where Sb had 4 Ga at 2.63 Å, and lies 0.8 Å off the site, and one Ga atom has moved 1.2 Å towards the defect's site.", "These energies put the crystal 24 meV per atom above its competing phases of other formulas, which is within the functional's error, so it is taken as level with them, which narrows the chemical potentials' range or fixes them.", "With the Fermi level at the valence-band top, the formation energy is 5.57 eV at a charge of −3. By these runs that charge is never stable, and in a larger cell the defect may not keep it.", "At a charge of −2, where it isn't stable, the last carriers may be the band's own, which only so small a cell holds near the defect. Only the nearest neighbours are listed, so longer bonds may be left out.", "The remaining notes are on the crystal's structure and ground state.", "In r²SCAN+rVV10, a gap as narrow as this crystal's is often half the real one, or less."]}, "run_times": {"this_property": ["Our DFT code, r²SCAN single point, 2 runs (8 atoms): 6 s (54 k-points) and 9 s (256 k-points) on 4 vCPUs (AMD EPYC).", "Our DFT code, r²SCAN single point with band energies, 4 runs (8 atoms): from 7 s (108 k-points, bands at 3 k-points) to 15 s (108 k-points, bands at 51 k-points) on 4 vCPUs (AMD EPYC), summing to 39 s.", "Our DFT code, HSE06 single point with band energies, 2 runs (8 atoms, 5×5×5 k-mesh): 58 s (bands at 3 k-points) and 59 s (bands at 1 k-point) on 16 vCPUs (AMD EPYC).", "Our DFT code, r²SCAN DFPT permittivity and Born charges with their ground state (8 atoms, 54 k-points): 1.9 min on 4 vCPUs (AMD EPYC).", "Our DFT code, r²SCAN DFPT Γ-point phonons with their ground state (8 atoms, 54 k-points): 10 min on 4 vCPUs (AMD EPYC).", "pydefect, finite-size charge corrections, 17 runs: 2 to 3 s each on 4 vCPUs, summing to 36 s.", "Its runs, timed or not, include those on the perfect crystal, and any on an element, but not those behind its hull of competing phases."]}}